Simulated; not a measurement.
{"material": "P6₃/mmc Cr₂AlC(0001) on Fm-3m Cu(111)", "family": "joints between two conductors", "design": {"substrate": "Cu", "film": "Cr2AlC", "fit": 1}, "method": "One abrupt interface between two stoichiometric slabs in vacuum, at 0 K, with the film strained to the substrate. Indices are on the axes of each space group's standard setting. Each crystal was relaxed beforehand in r²SCAN+rVV10 in VASP. The learned potential PET-MAD ranked its faces and endings, and with D3 chose the arrangement, and but for magnetic metals and some other magnets set the film's thinning and inner displacements and each slab's far face, which DFT holds as they are. r²SCAN+rVV10 in our DFT code (PAW, 480 eV, dipole correction) relaxed up to 6 Å on each side of the interface, and the same atoms of each slab alone, for up to three pairs of endings. The values are those of the pair with the highest work of separation less the cost of its two cuts, which is the potential's less what the bare slabs gain in DFT.", "check_against_measurements": {"summary": "The works were compared with published values for 30 pairs. The 6 pairs of solid elements, whose values rest on estimated surface energies, were 0.27 J/m² off (root mean square), but the 24 of a metal on a carbide, nitride or boride, mostly measured as liquid drops and then raised by 28% (the median by which the solid metals' calculated surface energies exceed their liquids' measured surface tensions), were 1.3 J/m² too high on average, and their differences hardly beat predicting none (1.15 against 1.26 J/m²). The work functions of 41 faces, nearly all of elements, were 0.31 eV off, and 0.11 eV too low on average. Works between other compounds, and the distance, are unchecked. About a fifth of the library was added after this comparison: most of its magnets, ordered alloys and semimetals, every crystal of over 24 atoms, and those with Pr, Nd or a noble gas.", "properties": {"work of separation": {"bar": "missed, with an error in a change of 1.18 J/m², against a bar of 0.45 and 1.44 for predicting no change", "least_change_taken_as_resolved": "1.45 J/m²"}, "contact potential": {"bar": "missed, with an error in a change of 0.41 eV, against a bar of 0.30 and 0.82 for predicting no change", "least_change_taken_as_resolved": "0.45 eV"}}}, "warnings": ["Cr₂AlC is taken to have no magnetic order, and so has no spin here, whether or not r²SCAN would give it a moment.", "Nothing tests how far the two crystals would react in time, or whether this interface could be grown. Other faces, endings or oxygen contents can give very different values."], "substrate": {"formula": "Cu", "space_group": "Fm-3m", "lattice_lengths_A": [3.569, 3.569, 3.569], "face": "(111)", "cells_in_the_ending": 1, "outer_planes_before_relaxing": "Cu, Cu at 2.1 Å", "bare_work_function_eV": 4.9}, "film": {"formula": "Cr2AlC", "space_group": "P6_3/mmc", "lattice_lengths_A": [2.824, 2.824, 12.603], "face": "(0001)", "cells_in_the_ending": 1, "outer_planes_before_relaxing": "Cr, C at 1.1 Å, Cr at 2.1 Å", "on_the_relaxed_bare_face": "each element's outermost atom lies at a depth of 0.0 Å for Cr, 1.0 Å for C and 4.1 Å for Al", "note": "The lattice lengths are the unstrained crystal's, and the bare levels the strained film's.", "bare_work_function_eV": 4.69}, "fit": "7 cells of Cr₂AlC(0001) on 9 of Cu(111), with [41-50] along [10-1], in 49.7 Å² and 110 atoms; the film is strained by +1.3% and +1.3% in the plane and −1.1% along its normal", "values": {"work_of_separation_J_per_m2": 4.17, "shortest_distance_across_A": 2.37, "contact_potential_eV": -0.22}, "standard_errors": {}, "definitions": {"work_of_separation_J_per_m2": "The energy to part the interface into two relaxed slabs, with the film still strained.", "shortest_distance_across_A": "The shortest distance between an atom of the substrate and one of the film.", "contact_potential_eV": "The film's work function less the substrate's, on the bare faces that join."}, "search": ["the learned potential PET-MAD, with D3's dispersion, relaxed 32 placings of 2 pairs of endings, and has a work of separation of 4.16 J/m² for this one", "Cr₂AlC ends, before relaxing and in one cell of its face, in Cr, C at 1.1 Å, Cr at 2.1 Å"], "other_endings": ["in the same DFT with Cr₂AlC ending in Al, Cr at 2.1 Å, which ranks 0.41 J/m² behind: contact potential −0.40 eV and work of separation 3.70 J/m², with a bare work function of 4.51 eV for Cr₂AlC and Al–Cu nearest across (its joined cell's furthest atom, of Cu, moved 0.16 Å)"], "bonding": "shortest distance across 2.37 Å (Cr–Cu, the film's atom first); contacts within 1.17 times their covalent radii and 0.7 Å of both atoms' shortest: Cr–Cu 42.3 per nm² at 2.37–3.00 Å", "structure": {"cell_A": [[7.572, 0.0, 0.0], [-3.786, 6.557, 0.0], [0.0, 0.0, 36.0]], "symbols": "Cu Cu Cu Cu Cu Cu Cu Cu Cu Cu Cu Cu Cu Cu Cu Cu Cu Cu Cu Cu Cu Cu Cu Cu Cu Cu Cu Cu Cu Cu Cu Cu Cu Cu Cu Cu Cu Cu Cu Cu Cu Cu Cu Cu Cu Cu Cu Cu Cu Cu Cu Cu Cu Cu Al Cr C Cr Al Cr C Cr Al Cr C Cr Al Cr C Cr Al Cr C Cr Al Cr C Cr Al Cr C Cr Al Cr C Cr Al Cr C Cr Al Cr C Cr Al Cr C Cr Al Cr C Cr Al Cr C Cr Al Cr C Cr", "substrate_atoms": 54, "positions_from_the_learned_potential_A": [[1.26, 0.72, 6.56], [-0.0, 1.45, 8.59], [0.0, 0.0, 10.62], [1.29, 0.73, 12.65], [0.05, 1.43, 14.67], [3.72, 6.44, 16.79], [0.0, 2.91, 6.56], [-1.26, 3.64, 8.59], [-1.26, 2.19, 10.62], [0.01, 2.91, 12.66], [-1.25, 3.62, 14.71], [6.38, 2.03, 16.65], [-1.26, 5.1, 6.56], [-2.52, 5.82, 8.59], [-2.52, 4.37, 10.62], [-1.27, 5.09, 12.66], [-2.52, 5.84, 14.73], [-2.37, 4.39, 16.8], [3.79, 0.72, 6.56], [2.52, 1.45, 8.59], [2.53, 0.0, 10.62], [3.79, 0.73, 12.65], [2.55, 1.48, 14.72], [2.45, 0.11, 16.81], [2.52, 2.91, 6.56], [1.26, 3.64, 8.59], [1.27, 2.19, 10.62], [2.53, 2.92, 12.67], [1.27, 3.64, 14.72], [1.28, 2.2, 16.81], [1.26, 5.1, 6.56], [-0.0, 5.82, 8.59], [0.0, 4.37, 10.62], [1.26, 5.1, 12.66], [-0.05, 5.81, 14.69], [0.03, 4.36, 16.81], [6.31, 0.72, 6.56], [5.05, 1.45, 8.59], [5.05, 0.0, 10.62], [6.32, 0.74, 12.65], [5.04, 1.47, 14.64], [4.86, 0.07, 16.69], [5.05, 2.91, 6.56], [3.79, 3.64, 8.59], [3.79, 2.19, 10.62], [5.05, 2.93, 12.65], [3.79, 3.71, 14.69], [3.89, 2.36, 16.69], [3.79, 5.1, 6.56], [2.52, 5.82, 8.59], [2.53, 4.37, 10.62], [3.78, 5.13, 12.66], [2.49, 5.85, 14.71], [2.49, 4.39, 16.81], [-1.96, 4.2, 29.44], [3.98, 4.51, 27.28], [-2.51, 5.76, 26.24], [-1.96, 4.2, 25.17], [3.98, 4.51, 23.09], [-1.98, 4.2, 21.0], [-2.51, 5.76, 19.94], [3.96, 4.53, 18.92], [2.9, 3.26, 29.44], [1.28, 3.57, 27.28], [2.36, 4.82, 26.24], [2.9, 3.26, 25.17], [1.28, 3.57, 23.09], [2.92, 3.25, 21.01], [2.36, 4.82, 19.99], [1.28, 3.58, 18.95], [5.07, 1.39, 29.44], [3.44, 1.7, 27.28], [4.52, 2.95, 26.24], [5.07, 1.39, 25.17], [3.45, 1.7, 23.08], [5.07, 1.39, 20.96], [4.5, 2.93, 19.88], [3.36, 1.64, 18.9], [0.2, 2.33, 29.44], [-1.42, 2.63, 27.28], [-0.34, 3.88, 26.24], [0.2, 2.32, 25.17], [-1.43, 2.63, 23.08], [0.18, 2.32, 21.0], [-0.34, 3.9, 19.96], [-1.44, 2.73, 18.89], [2.36, 0.45, 29.44], [0.74, 0.76, 27.28], [1.82, 2.01, 26.24], [2.36, 0.45, 25.17], [0.74, 0.77, 23.09], [2.37, 0.44, 21.01], [1.81, 2.02, 19.97], [0.77, 0.77, 18.92], [0.74, 5.14, 29.44], [-0.88, 5.44, 27.28], [3.98, 0.14, 26.24], [0.74, 5.13, 25.17], [-0.89, 5.44, 23.09], [0.74, 5.15, 21.01], [4.02, 0.13, 19.9], [-0.89, 5.44, 18.92], [3.44, 6.07, 29.44], [1.82, 6.38, 27.28], [6.69, 1.07, 26.24], [3.44, 6.07, 25.17], [1.82, 6.4, 23.08], [3.45, 6.1, 21.0], [6.68, 1.11, 19.88], [1.91, 6.33, 18.9]], "relaxed_positions_A": [[1.26, 0.72, 6.56], [-0.0, 1.45, 8.59], [0.0, 0.0, 10.62], [1.28, 0.73, 12.67], [0.05, 1.43, 14.7], [3.73, 6.45, 16.82], [0.0, 2.91, 6.56], [-1.26, 3.64, 8.59], [-1.26, 2.19, 10.62], [0.01, 2.91, 12.68], [-1.25, 3.63, 14.73], [6.38, 2.04, 16.68], [-1.26, 5.1, 6.56], [-2.52, 5.82, 8.59], [-2.52, 4.37, 10.62], [-1.26, 5.09, 12.67], [-2.52, 5.83, 14.75], [-2.39, 4.39, 16.82], [3.79, 0.72, 6.56], [2.52, 1.45, 8.59], [2.53, 0.0, 10.62], [3.79, 0.72, 12.67], [2.55, 1.48, 14.75], [2.46, 0.09, 16.83], [2.52, 2.91, 6.56], [1.26, 3.64, 8.59], [1.27, 2.19, 10.62], [2.53, 2.92, 12.69], [1.27, 3.64, 14.76], [1.29, 2.18, 16.84], [1.26, 5.1, 6.56], [-0.0, 5.82, 8.59], [0.0, 4.37, 10.62], [1.26, 5.1, 12.68], [-0.04, 5.81, 14.72], [0.02, 4.34, 16.85], [6.31, 0.72, 6.56], [5.05, 1.45, 8.59], [5.05, 0.0, 10.62], [6.32, 0.73, 12.67], [5.04, 1.47, 14.66], [4.87, 0.06, 16.72], [5.05, 2.91, 6.56], [3.79, 3.64, 8.59], [3.79, 2.19, 10.62], [5.05, 2.93, 12.66], [3.79, 3.71, 14.72], [3.88, 2.35, 16.72], [3.79, 5.1, 6.56], [2.52, 5.82, 8.59], [2.53, 4.37, 10.62], [3.79, 5.12, 12.68], [2.49, 5.85, 14.74], [2.49, 4.4, 16.85], [-1.96, 4.2, 29.44], [3.99, 4.51, 27.28], [-2.5, 5.76, 26.24], [-1.96, 4.2, 25.17], [3.98, 4.52, 23.11], [-1.98, 4.2, 21.03], [-2.51, 5.76, 19.97], [3.96, 4.53, 18.96], [2.91, 3.26, 29.44], [1.28, 3.57, 27.28], [2.36, 4.82, 26.24], [2.91, 3.26, 25.17], [1.28, 3.57, 23.11], [2.92, 3.25, 21.04], [2.36, 4.81, 20.02], [1.28, 3.58, 18.98], [5.07, 1.39, 29.44], [3.45, 1.7, 27.28], [4.53, 2.95, 26.24], [5.07, 1.39, 25.17], [3.46, 1.7, 23.1], [5.07, 1.39, 20.98], [4.51, 2.94, 19.91], [3.36, 1.66, 18.94], [0.2, 2.33, 29.44], [-1.42, 2.64, 27.28], [-0.34, 3.88, 26.24], [0.2, 2.32, 25.17], [-1.43, 2.63, 23.1], [0.18, 2.32, 21.03], [-0.33, 3.89, 20.0], [-1.41, 2.72, 18.94], [2.36, 0.45, 29.44], [0.74, 0.76, 27.28], [1.82, 2.01, 26.24], [2.36, 0.45, 25.17], [0.74, 0.77, 23.11], [2.37, 0.44, 21.04], [1.81, 2.02, 20.01], [0.77, 0.78, 18.96], [0.74, 5.14, 29.44], [-0.88, 5.45, 27.28], [3.99, 0.14, 26.24], [0.74, 5.13, 25.17], [-0.89, 5.44, 23.11], [0.74, 5.15, 21.04], [4.01, 0.13, 19.93], [-0.89, 5.43, 18.96], [3.45, 6.07, 29.44], [1.82, 6.38, 27.28], [6.69, 1.07, 26.24], [3.45, 6.07, 25.17], [1.82, 6.4, 23.1], [3.45, 6.09, 21.03], [6.69, 1.1, 19.91], [1.89, 6.32, 18.94]], "largest_force_eV_per_A": 0.059}, "run_times": ["structure search with the learned potential PET-MAD and D3 (110 atoms): 111 s on 16 vCPUs (AMD EPYC).", "r²SCAN+rVV10 relaxation of a slab in our DFT code, 5 runs (54 to 110 atoms): 63 to 632 s each on 16 vCPUs (AMD EPYC).", "r²SCAN+rVV10 single point of a slab in our DFT code, 5 runs (54 to 110 atoms): 48 to 491 s each on 16 vCPUs (AMD EPYC, Intel Xeon)."]}